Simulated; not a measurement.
{"formula": "C2H14Cl2CuN10O14", "space_group": "P-1", "property": "band gap", "method": {"name": "HSE06, without phonons or spin–orbit coupling", "program": "dft", "known_error": "In our tests on nine magnetic oxides of copper, HSE06's gap was always wider than the measured one, by 1.4 eV on average."}, "notes": ["The least direct gap is taken within one spin.", "Excitations within a partly filled d shell can absorb light far below this gap.", "Coordinates of k are in the reciprocal axes of the conventional cell.", "The remaining notes are on the crystal's structure and ground state.", "r²SCAN+rVV10 can choose the wrong magnetic order, or give one to a crystal that really has none."], "caution": "The crystal's structure or ground state is in some doubt; see the notes after the results.", "values": {"band_gap_eV": 4.24, "gap_type": "between opposite spins", "valence_top_at": "zone-boundary point k = (0.5, 0.5, 0)", "conduction_bottom_at": "zone-boundary point k = (0, 0, 0.5)", "least_direct_gap_eV": 4.36, "least_direct_gap_at": "zone-boundary point k = (0, 0.5, 0.5)", "sizes_of_the_largest_moments_within_atomic_spheres_μB": {"Cu": 0.73}}, "structure": {"cell": {"a": 7.426, "b": 7.713, "c": 7.786, "alpha": 71.86, "beta": 74.32, "gamma": 77.26}, "sites": [["Cu", "1a", 0, 0, 0], ["C", "2i", 0.0105, 0.3822, 0.7998], ["N", "2i", 0.0093, 0.4359, 0.2552], ["N", "2i", 0.104, 0.7249, 0.0569], ["N", "2i", 0.1592, 0.2876, 0.7123], ["N", "2i", 0.1919, 0.0947, 0.7774], ["N", "2i", 0.2565, 0.6434, 0.9536], ["H", "2i", 0.0802, 0.6281, 0.6307], ["H", "2i", 0.1292, 0.3612, 0.2018], ["H", "2i", 0.2001, 0.0401, 0.6711], ["H", "2i", 0.2489, 0.3521, 0.5921], ["H", "2i", 0.3217, 0.0587, 0.8108], ["H", "2i", 0.4127, 0.5757, 0.3407], ["H", "2i", 0.4606, 0.3794, 0.3119], ["Cl", "2i", 0.2724, 0.9522, 0.3054], ["O", "2i", 0.1319, 0.8373, 0.4229], ["O", "2i", 0.1912, 0.0874, 0.1582], ["O", "2i", 0.3019, 0.475, 0.9864], ["O", "2i", 0.3292, 0.0472, 0.4102], ["O", "2i", 0.347, 0.7511, 0.8223], ["O", "2i", 0.3704, 0.4562, 0.3848], ["O", "2i", 0.4357, 0.8376, 0.224]], "relaxed_in": "r²SCAN+rVV10", "starting_structure": "a measured one from the Crystallography Open Database"}, "ground_state": {"method": "r²SCAN+rVV10", "program": "dft", "energy_above_hull_meV_per_atom": 492, "band_gap_eV": 1.92, "magnetic_order": "ferromagnetic", "kind_of_order_is_decided_in_this_method": false}, "notes_on_the_results": {"notes": ["The valence top is in the majority spin, and the conduction bottom in the other.", "The remaining notes are on the crystal's structure and ground state.", "The magnetic order is undecided, since the lowest states are too close to rank with confidence. The spins lie 7.4 Å or more apart and hardly couple, so they would be paramagnetic at all but the lowest temperatures."]}, "run_times": {"this_property": ["HSE06 single point with band energies (43 atoms, 3×3×3 k-mesh, bands at 7 k-points, spin-polarised): 77 s on 16 vCPUs (Intel Xeon)."]}}